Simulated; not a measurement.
{"formula": "CaCuMnSe3", "space_group": "P2_1/m", "property": "relaxed structure and formation energy", "method": {"name": "r²SCAN", "program": "dft", "known_error": "On magnetic metals in our tests, it missed measured formation enthalpies by 0.08 eV per atom and volumes by 2% on average. Its competing phases and elements may have used any of our builds. Put on one zero, their energies agreed within 0.13 meV per atom in nine of ten, but about one magnetic run in fifty ended in another state."}, "notes": ["A learned potential took the relaxation's first steps, and DFT finished it. No distortion of lower symmetry was looked for, except any that an order of spins or orbitals brings, so the crystal may be unstable against one.", "The hull is built from a list of measured and predicted phases of these elements, in the same method. Most of those were relaxed by a learned potential and then loosely by DFT, which in a few left the potential's cell as it was.", "In our tests the cohesive energies of 22 transition metals missed by 0.4 eV per atom on average, and a compound carries its elements' errors in proportion.", "The states at the Fermi level are averaged over about 0.1 eV.", "A label such as Se1 counts that element's sites, in the structure's order.", "Our list of phases has no other structure of this formula, so none was compared.", "Without a U, r²SCAN can turn an insulating sulfide or selenide with moments into a metal, as r²SCAN did GaV₄S₈ in our tests, though most such metals had no gap in HSE06 either.", "r²SCAN can give a metal moments that are too large, or that the real one lacks, and can choose the wrong order."], "structure": {"cell": {"a": 7.873, "b": 3.892, "c": 8.577, "beta": 103.82}, "sites": [["Ca", "2e", 0.1907, 0.25, 0.2379], ["Cu", "2e", 0.0789, 0.25, 0.582], ["Mn", "2e", 0.672, 0.25, 0.1563], ["Se", "2e", 0.1034, 0.25, 0.8697], ["Se", "2e", 0.5632, 0.25, 0.8487], ["Se", "2e", 0.7532, 0.25, 0.4693]], "relaxed_in": "r²SCAN", "before_relaxation": {"source": "a calculated one from the Alexandria database", "space_group": "P2_1/m", "cell": {"a": 7.779, "b": 3.9, "c": 8.631, "beta": 104.34}, "sites": [["Ca", "2e", 0.1959, 0.25, 0.2479], ["Cu", "2e", 0.0804, 0.25, 0.588], ["Mn", "2e", 0.6767, 0.25, 0.1611], ["Se", "2e", 0.1041, 0.25, 0.8743], ["Se", "2e", 0.5623, 0.25, 0.8558], ["Se", "2e", 0.745, 0.25, 0.4674]]}}, "values": {"formation_energy_eV_per_atom": -1.077, "energy_above_hull_meV_per_atom": 85, "cohesive_energy_eV_per_atom": 3.87, "band_gap_eV": 0.0, "states_at_fermi_level_per_eV_per_atom": 0.5, "unenhanced_sommerfeld_coefficient_mJ_per_K2_per_mol_of_atoms": 1.18, "density_g_per_cm3": 5.15, "volume_Å3_per_atom": 21.27, "magnetic_order": "ferromagnetic", "kind_of_order_is_decided_in_this_method": true, "net_moment_μB_per_formula_unit": 4.07, "dimensions_of_bonding": 3, "is_polar": false, "nearest_neighbours_Å": {"Cu–Se": 2.43, "Mn–Se": 2.57, "Ca–Se": 2.96}, "neighbours": {"Ca": "7 Se at 2.96 to 3.12 Å", "Cu": "4 Se (1 at 2.43, 2 at 2.45 and 1 at 2.52 Å) and 2 Cu at 2.54 Å [CuSe₄ tetrahedron, angles 103 to 118°]", "Mn": "6 Se at 2.57 to 2.68 Å [MnSe₆ octahedron, angles 86 to 95°]", "Se1": "1 Cu at 2.43 Å, 2 Mn at 2.67 Å and 3 Ca (2 at 3.00 and 1 at 3.07 Å)", "Se2": "3 Mn (1 at 2.57 and 2 at 2.68 Å) and 2 Ca at 2.96 Å", "Se3": "3 Cu (2 at 2.45 and 1 at 2.52 Å), 1 Mn at 2.61 Å and 2 Ca at 3.12 Å"}, "shortest_distances_of_other_pairs_Å": {"Cu–Mn": 3.25, "Ca–Cu": 3.28, "Mn–Mn": 3.85, "Ca–Ca": 3.89, "Ca–Mn": 3.98}, "lowest_mixture_of_other_formulas": [{"formula": "CaSe", "space_group": "Fm-3m", "share_of_atoms": 0.333, "formation_energy_eV_per_atom": -2.324, "structure_is_from": "the Materials Project"}, {"formula": "CuMn2Se4", "space_group": "Fd-3m", "share_of_atoms": 0.292, "formation_energy_eV_per_atom": -0.651, "structure_is_by_analogy": true}, {"formula": "Cu3Se2", "space_group": "P-42_1m", "share_of_atoms": 0.208, "formation_energy_eV_per_atom": -0.191, "structure_is_from": "the Materials Project"}, {"formula": "MnSe", "space_group": "F-43m", "share_of_atoms": 0.167, "formation_energy_eV_per_atom": -0.94, "structure_is_from": "the Materials Project"}], "energy_above_that_mixture_meV_per_atom": 85}, "notes_on_the_results": {"notes": ["Through its 7 Se, Ca shares faces with 2 Ca, edges with 2 Ca, 3 Cu and 4 Mn, and corners with 3 Cu and 6 Mn. Through its 4 Se, Cu shares edges with 3 Ca, 2 Cu and 2 Mn, and corners with 3 Ca, 2 Cu (Cu–Se–Cu 105°) and 1 Mn. Through its 6 Se, Mn shares edges with 4 Ca, 2 Cu and 4 Mn, and corners with 6 Ca and 1 Cu.", "The formation energy is relative to fcc Ca, fcc Cu, antiferromagnetic δ-Mn (lower in r²SCAN than its usual form) and trigonal Se.", "The MnSe in the mixture lies 40 meV per atom below its usual form, which is in space group Fm-3m (COD 1541251)."]}, "run_times": {"relaxation_and_ground_state": ["The learned potential PET-OMat, first guess at the structure, which DFT may not use (12 atoms): 11 s on 4 vCPUs (Intel Xeon).", "r²SCAN single point (12 atoms, 36 k-points, spin-polarised): 15 s on 4 vCPUs (AMD EPYC).", "r²SCAN single point, 17 runs (spin-polarised): from 11 s (12 atoms, 192 k-points, light settings) to 64 s (48 atoms, 48 k-points, light settings) on 16 vCPUs (AMD EPYC), summing to 8.4 min.", "r²SCAN relaxation, 2 runs (spin-polarised): 33 s (12 atoms, 160 k-points, 7 steps) and 52 s (24 atoms, 80 k-points, 5 steps) on 16 vCPUs (AMD EPYC).", "r²SCAN single point with band energies, 3 runs (12 atoms, 396 k-points, spin-polarised): from 32 s (bands at 10 k-points) to 45 s (bands at 255 k-points) on 16 vCPUs (AMD EPYC), summing to 1.8 min.", "Together these used 3.1 vCPU-hours."]}}